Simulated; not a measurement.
{"formula": "Ba2AlNbO6", "space_group": "Fm-3m", "property": "point defect", "of": {"defect": "Nb on Al's site"}, "method": {"name": "DD-RSH-CAM supercell at one k-point, with the atoms held where r²SCAN left them after a search in PBEsol, and corrected for its size", "program": "VASP 6.6.1, with our DFT code for the band gap and the permittivities, and pydefect 0.10.1 for the correction"}, "notes": ["Each charge's spin was chosen at a k-point that splits degenerate levels, and in PBEsol unless another came close there, so a higher one may be the true one. Only the nearest neighbours are listed, so longer bonds may be left out.", "The remaining notes are on the crystal's structure and ground state.", "In a wide-gap oxide of Ti, V, Nb, Ta, Mo or W, the gap in r²SCAN is typically 0 to 15% below the measured edge of absorption, by our tests."], "caution": "Some of these results are doubtful; see the notes after them.", "structure": {"cell": {"a": 7.976}, "sites": [["Ba", "8c", 0.25, 0.25, 0.25], ["Al", "4a", 0, 0, 0], ["Nb", "4b", 0.5, 0.5, 0.5], ["O", "24e", 0.2476, 0, 0]], "relaxed_in": "r²SCAN", "starting_structure": "a calculated one from the Alexandria database"}, "values": {"host_band_gap_eV": 5.56, "stable_charges": null, "transition_levels": [{"charges": "+2/+1", "above_valence_band_eV": null, "below_conduction_band_eV": null}, {"charges": "+1/0", "above_valence_band_eV": null, "below_conduction_band_eV": null}, {"charges": "0/-1", "above_valence_band_eV": null, "below_conduction_band_eV": null}, {"charges": "-1/-3", "above_valence_band_eV": null, "below_conduction_band_eV": null}]}, "ground_state": {"method": "r²SCAN", "program": "our DFT code", "energy_above_hull_meV_per_atom": 10, "magnetic_order": "none"}, "notes_on_the_results": {"notes": ["Charges from +2 to −4 were calculated, in a supercell of 60 atoms whose images lie 9.8 Å apart. There, at one mean-value k-point, away from Γ, VASP relaxed 27 defect structures with PBEsol, and then, with r²SCAN, the best at each charge that the defect held. A relaxation stops, often at its first step in the second functional, once it is predicted to gain under 4 meV more in the first or 8 meV in the second, and that gain is counted. One that runs out of steps may have up to 50 meV left. The size correction (after Kumagai and Oba) uses a static permittivity of 28.", "VASP then ran DD-RSH-CAM on seven of the defect's structures and on the perfect cell, with the atoms held. Those are the states that were stable in r²SCAN or might become so, with any other spin that lay lowest in PBEsol but that neither of the two could hold, and the hybrid hasn't tested any other charge. The valence-band top is the perfect cell's highest level, moved by r²SCAN's step from its k-point to the true top, and the gap of 5.6 eV is DD-RSH-CAM's by our DFT code. DD-RSH-CAM's share of exact exchange falls from 100% at short range to 22% at long range, which is the inverse of the crystal's electronic permittivity, and is half way between at 0.3 Å. Where a band edge is made of d levels whose shell isn't full, DD-RSH-CAM's gap can be far too wide: by 1 to 3 eV in the monoxides from MnO to NiO (Liu et al., 2020, J. Phys.: Condens. Matter 32, 015502). In our tests it is 0.7 eV too wide in TiO₂, whose shell is empty, and in LiCoO₂, whose cobalt has no moment, it is 6.5 eV where HSE06 gives 4.2.", "The study in r²SCAN has these doubts. At a charge of −2, but for the move of the conduction-band bottom to HSE06's, electrons are bound hardly more deeply than in the perfect crystal, if at all, and may lie on the host. So that charge isn't counted. Whether a charge more negative than −1 is stable isn't known, since that turns on an energy that this method can't give. The hybrid ran only on its structures, so a level beside a charge of −2 isn't settled here either.", "As the Fermi level rises through the gap, the defect's charge seems to go from +2 to +1, then 0, then −1, then −3. (+2/+1) isn't settled, and came out 4.12 eV above the valence-band top and 1.44 eV below the conduction-band bottom. (+1/0) isn't settled, and came out 4.43 eV above the valence-band top and 1.13 eV below the conduction-band bottom. (0/−1) isn't settled, and came out 4.56 eV above the valence-band top and 1.00 eV below the conduction-band bottom. (−1/−3) isn't settled, and came out 4.83 eV above the valence-band top and 0.73 eV below the conduction-band bottom. It takes more than one electron at once, but there the charge −2 lies 0.07 eV higher, so near that a negative U isn't shown.", "Counting from the valence-band top, the study from r²SCAN's energies, in HSE06's gap of 4.5 eV, has (+2/+1) at 3.59 eV; (+1/0) at 3.66 eV; (0/−1) at 3.73 eV; (−1/−2) at 4.18 eV; (−2/−3) at 4.26 eV; (−3/−4) at 4.27 eV. That puts (+2/+1) 0.90 eV, (+1/0) 0.82 eV, (0/−1) 0.76 eV, (−1/−2) 0.30 eV, (−2/−3) 0.23 eV and (−3/−4) 0.22 eV below HSE06's conduction-band bottom. Not all of that study's levels are settled.", "At a charge of +2, it has 6 O at 1.99 Å, where Al had 6 O at 1.97 Å. At a charge of +1, with one unpaired electron and 69% of the atoms' spin on one Nb, it has 6 O at 2.00 to 2.04 Å, where Al had 6 O at 1.97 Å. At a charge of 0, with two unpaired electrons and 55% of the atoms' spin on one Nb, it has 6 O at 2.04 Å, where Al had 6 O at 1.97 Å. At a charge of −1, with three unpaired electrons and 45% of the atoms' spin on one Nb, it has 6 O at 2.06 Å, where Al had 6 O at 1.97 Å. At a charge of −3, with one unpaired electron and 76% of the atoms' spin on four Nb, it has 6 O at 2.05 Å, where Al had 6 O at 1.97 Å.", "At a charge of −3, DD-RSH-CAM leaves a force of 2.0 eV/Å, net of any in the perfect cell, on an atom, so that state might gain up to some tenths of an eV by relaxing.", "Where Nb has a partly filled d or f shell, its levels are less sure, since its structures and spins come from semilocal functionals, and a hybrid too can misplace such a shell. At a charge of −3 the host's own atoms have taken moments in the hybrid, which the runs without spin lack. That can make it far too stable, so these levels and energies can't be trusted."], "on_the_method": {"known_error": "This sort of defect wasn't checked systematically, but donors' levels deeper than 0.1 eV were 0.4 eV from measured ones on average, and anion vacancies' 0.2 eV."}}, "run_times": {"this_property": ["Our DFT code, r²SCAN DFPT permittivity and Born charges with their ground state (10 atoms, 4×4×4 k-mesh, further k-points of its own for the field's response): 14 s on 4 vCPUs (AMD EPYC).", "Our DFT code, RPA@r²SCAN dielectric matrix at one q-point with its ground state (10 atoms, 4 k-points, 1,139 empty bands, 150 eV screening cutoff): 5 s on 16 vCPUs (AMD EPYC).", "Our DFT code, DD-RSH-CAM single point (10 atoms, 4×4×4 k-mesh): 16 s on 16 vCPUs (Intel Xeon).", "Our DFT code, r²SCAN single point (10 atoms, 4×4×4 k-mesh): 4 s on 4 vCPUs (AMD EPYC).", "Our DFT code, HSE06 single point (10 atoms, 4×4×4 k-mesh): 10 s on 16 vCPUs (AMD EPYC).", "Our DFT code, r²SCAN single point with band energies (10 atoms, 5×5×5 k-mesh, bands at 4 k-points): 6 s on 4 vCPUs (AMD EPYC).", "Our DFT code, r²SCAN DFPT Γ-point phonons, permittivity and Born charges with their ground state (10 atoms, 4×4×4 k-mesh, further k-points of its own for the field's response): 22 s on 4 vCPUs (AMD EPYC).", "pydefect, finite-size charge corrections, 33 runs: 2 to 3 s each on 4 vCPUs, summing to 68 s.", "Its runs, timed or not, include those on the perfect crystal, and the semilocal search for the defect's structures."]}}